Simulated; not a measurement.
{"formula": "Cs5NpS6", "space_group": "C2/m", "property": "orbital make-up of the electronic states", "method": {"name": "r²SCAN+rVV10, with Löwdin's projections of the states", "program": "our DFT code", "known_error": "In our tests on 61 crystals, our DFT code and VASP agreed within 0.05 eV on a centre and 1 point on a share nine times in ten, but another choice of orbitals often changes a share by 10 to 60% of itself, and typically moves a centre by 0.1 eV, or by 0.3 for an early metal's d and 0.7 for a metal's p."}, "notes": ["Our DFT code projects the states on free atoms' orbitals, made orthogonal by Löwdin's method, and our own script averages over energy, so counts and shares are approximate.", "A shell's centre is the mean energy of the middle 80% of its filled states, over all its element's atoms, and its marks are the means around their 10% and 90% points. Its count includes its share of the bonds, so a formally empty shell has one too.", "Energies are from the valence-band top, and states are counted down to −12 eV, or −17 for Cs 5p, Np 6d and S 3p. A shell may have gaps between its marks, so its centre is a mean and needn't be a level. Weight in a distant band can pull a mark far out, and the centre too.", "In reality the 5f states of Np are much changed by spin–orbit coupling and by correlation, which are left out, so their figures are only a rough guide.", "The shares of the highest filled and the lowest empty state are means over any states that are degenerate with them. Those within 0.3 eV can differ, since a flatter band nearby can outweigh that state.", "The rest of the states lies in shells that aren't named, such as most elements' outer s, or in no orbital, as between the atoms. Most metals' empty p shells aren't projected on, so their neighbours' counts and shares take in part of that weight.", "The empty d shell of Cs isn't projected on, so the other atoms' shares take in part of that weight.", "The d shell of Np is wide enough to take in part of the neighbours' states, so its weight in the filled states can be too high.", "These states are calculated without spin–orbit coupling, which would split Cs 5p.", "The remaining notes are on the crystal's structure and ground state.", "With spin–orbit coupling a gap in r²SCAN+rVV10 is usually too narrow, so it needn't be nearer the real one than the gap without."], "caution": "The crystal's structure or ground state is in some doubt; see the notes after the results.", "structure": {"cell": {"a": 8.311, "b": 13.914, "c": 7.864, "beta": 110.07}, "sites": [["Cs", "2a", 0, 0, 0], ["Cs", "4g", 0, 0.3171, 0], ["Cs", "4h", 0, 0.1617, 0.5], ["Np", "2d", 0, 0.5, 0.5], ["S", "4i", 0.3245, 0, 0.7029], ["S", "8j", 0.1903, 0.3724, 0.6937]], "relaxed_in": "r²SCAN+rVV10", "starting_structure": "a calculated one from the Alexandria database"}, "values": {"filled_shells": {"Cs 5p": {"electrons_per_atom": 5.9, "centre_eV": -7.96, "lower_mark_eV": -8.4, "upper_mark_eV": -7.6}, "Np 6d": {"electrons_per_atom": 3.0, "centre_eV": null, "lower_mark_eV": null, "upper_mark_eV": -2.0}, "Np 5f": {"electrons_per_atom": 3.9, "centre_eV": -1.11, "lower_mark_eV": -1.4, "upper_mark_eV": -0.9}, "S 3p": {"electrons_per_atom": 4.7, "centre_eV": -1.31, "lower_mark_eV": -2.3, "upper_mark_eV": -0.2}}, "shares_within_0.3_eV_of_the_valence_band_top_percent": {"S 3p": 95, "Np 5f": 1, "the rest": 4}, "shares_within_0.3_eV_of_the_conduction_band_bottom_percent": {"Np 5f": 100}, "shares_of_the_highest_filled_state_percent": {"S 3p": 97, "the rest": 3}, "shares_of_the_lowest_empty_state_percent": {"Np 5f": 100}}, "ground_state": {"method": "r²SCAN+rVV10", "program": "our DFT code", "energy_above_hull_meV_per_atom": 108, "magnetic_order": "none"}, "notes_on_the_results": {"notes": ["Part of Np 6d lies far down, among the s bands, which pull its lower mark down to −11.4 eV, and can pull its centre too, which comes out at −4.15 eV, so neither is given as a value.", "The highest energy at which Cs 5p holds most of the states is −7.47 eV, and the next band begins 4.95 eV above that.", "The remaining notes are on the crystal's structure and ground state.", "At its size, the gap in r²SCAN+rVV10 is typically 20 to 40% too narrow, by our tests, and can be under half the real one."]}, "run_times": {"this_property": ["Our DFT code, r²SCAN+rVV10 single point with density of states (12 atoms, 100 k-points, 8×8×8 k-mesh for the density of states): 52 s on 16 vCPUs (Intel Xeon)."]}}